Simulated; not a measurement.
{"formula": "AgAu6Zn2", "space_group": "C2/m", "property": "plasma frequency and Fermi velocity", "method": {"name": "r²SCAN", "program": "The DFT code and BoltzTraP2 26.3.1", "known_error": "In our tests on 28 metals, its plasma frequencies missed the measured ones by 13% in the median and were mostly too high, most of all in the magnets Fe and FeSn, at 1.7 and 2.6 times the measured."}, "notes": ["BoltzTraP2 interpolated the bands from 8672 irreducible k-points. The sums over the Fermi surface are at 300 K, without spin–orbit coupling. The plasma frequency is Drude's, unscreened. All electrons are taken to have one mean free path λ, which isn't calculated. Correlations that make electrons heavier are left out."], "structure": {"cell": {"a": 9.022, "b": 4.27, "c": 8.435, "beta": 111.65}, "sites": [["Ag", "2a", 0, 0, 0], ["Au", "4i", 0.0122, 0, 0.6735], ["Au", "4i", 0.3444, 0, 0.0945], ["Au", "4i", 0.3252, 0, 0.4357], ["Zn", "4i", 0.3322, 0, 0.7644]], "relaxed_in": "r²SCAN", "starting_structure": "a calculated one from the Alexandria database"}, "values": {"plasma_frequency_eV": 7.73, "rms_fermi_velocity_1e5_m_per_s": 12.1, "resistivity_times_mean_free_path_1e-16_ohm_m2": 10.3, "lowest_plasma_frequency_eV": 6.94, "highest_plasma_frequency_eV": 8.18, "resistivity_times_mean_free_path_along_best_axis_1e-16_ohm_m2": 9.28, "resistivity_times_mean_free_path_along_worst_axis_1e-16_ohm_m2": 12.4}, "ground_state": {"method": "r²SCAN", "program": "dft", "energy_above_hull_meV_per_atom": 26, "magnetic_order": "none"}, "notes_on_the_results": {"notes": ["The plasma frequency is 8.18 eV at 4° from a, 8.03 along b and 6.94 at 4° from the normal to the ab plane, with a root mean square of 7.73. On their own k-mesh, these sums have 0.26 states per eV and atom at the Fermi level.", "The resistivity times λ is 9.28 × 10⁻¹⁶ Ω m² at 9° from a, 9.62 along b and 12.4 at 9° from the normal to the ab plane, with a harmonic mean of 10.3."]}, "run_times": {"this_property": ["r²SCAN single point with band energies, 19 runs (9 atoms, 288 k-points): from 12 s (bands at 148 k-points) to 29 s (bands at 1,024 k-points) on 16 vCPUs (AMD EPYC), summing to 6.9 min.", "BoltzTraP2, band interpolation and Boltzmann transport, 4 runs (9 atoms, 5 bands): from 11 s (414 irreducible k-points) to 57 s (2,881 irreducible k-points) on 4 vCPUs (AMD EPYC), summing to 95 s.", "BoltzTraP2, band interpolation and Boltzmann transport (9 atoms, 5 bands, 8,672 irreducible k-points): 3.5 min on 32 vCPUs (AMD EPYC).", "Together these used 3.8 vCPU-hours."]}}